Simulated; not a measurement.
{"material": "amorphous As₃₀Te₅₉Se₁₁", "nominal_atomic_percent": {"As": 30.0, "Se": 11.0, "Te": 59.0}, "how_its_cells_were_made": "A learned potential (a NEP) cooled 6 melts of about 100 atoms (starting temperature 1200 K) at 0.7 K/ps, under 0.3 GPa, and another, PET-MAD, annealed them. VASP, in r²SCAN+rVV10 without spin, then relaxed each glass's atoms and volume at 0 K. The melts were cooled under a load, which was chosen to bring six trial glasses near their measured densities. So fast a quench leaves more disorder than a real glass has, and the composition may really crystallise or unmix.", "cell": "Number 6 of 6. One cell's values scatter about the glass's.", "atoms_in_the_cell": {"As": 30, "Se": 11, "Te": 59}, "structure": {"method": "A learned potential's quench, last relaxed in r²SCAN+rVV10 by our DFT code.", "cubic_cell_side_angstrom": 14.896, "positions_angstrom": {"As": [[6.48, 1.59, 14.26], [9.87, 13.32, 4.41], [7.77, 7.97, 14.05], [12.54, 10.89, 5.1], [10.29, 3.57, 14.04], [13.66, 2.93, 12.25], [12.77, 6.46, 12.56], [6.59, 10.1, 7.28], [3.46, 12.21, 0.43], [14.39, 13.14, 14.1], [7.47, 3.0, 1.41], [0.07, 4.28, 6.95], [6.75, 14.28, 0.55], [9.93, 1.15, 8.87], [11.35, 0.36, 0.46], [14.72, 8.05, 7.14], [2.49, 6.39, 9.25], [9.55, 13.67, 8.2], [6.57, 11.69, 11.02], [8.46, 5.17, 8.99], [10.77, 9.87, 13.49], [3.88, 5.05, 7.64], [3.99, 8.6, 14.7], [6.94, 6.06, 5.95], [3.33, 10.48, 11.46], [1.11, 9.95, 8.13], [3.32, 2.73, 8.36], [12.06, 1.49, 7.64], [13.2, 3.67, 3.53], [0.72, 8.58, 4.86]], "Se": [[4.97, 10.41, 1.1], [11.21, 13.59, 6.43], [1.3, 4.57, 0.33], [2.18, 5.2, 5.97], [4.4, 12.54, 12.07], [0.99, 2.98, 8.8], [2.3, 9.88, 13.59], [9.51, 1.32, 13.65], [7.0, 6.91, 8.24], [8.07, 0.58, 2.17], [12.58, 3.64, 8.65]], "Te": [[10.67, 2.82, 3.59], [5.9, 0.65, 11.7], [9.21, 10.3, 10.22], [14.53, 13.23, 7.42], [9.35, 6.94, 5.12], [5.87, 12.29, 8.53], [9.21, 10.26, 7.42], [1.23, 0.24, 14.64], [11.95, 7.48, 10.28], [5.37, 7.73, 4.81], [5.6, 5.19, 0.54], [9.31, 5.15, 2.93], [3.35, 8.55, 8.12], [1.77, 3.6, 2.66], [0.45, 12.37, 11.72], [5.86, 2.43, 3.37], [13.33, 14.86, 9.37], [10.32, 7.47, 14.53], [1.09, 1.12, 11.86], [12.35, 9.08, 7.06], [0.89, 14.35, 2.69], [12.01, 11.13, 0.55], [12.95, 5.87, 4.93], [8.06, 13.88, 11.51], [12.92, 3.23, 14.75], [8.24, 10.59, 14.09], [13.92, 8.77, 13.41], [11.04, 4.05, 11.56], [13.54, 10.23, 11.04], [11.14, 5.13, 6.97], [1.48, 11.65, 2.16], [7.39, 13.55, 5.26], [4.68, 13.88, 2.09], [10.01, 10.66, 4.24], [13.05, 14.31, 2.76], [6.36, 10.98, 4.8], [3.22, 2.9, 12.09], [9.99, 12.98, 0.96], [0.11, 5.16, 11.91], [7.49, 4.78, 13.13], [2.22, 13.46, 8.33], [13.59, 9.22, 3.36], [2.41, 8.15, 1.92], [6.86, 7.54, 1.63], [0.18, 6.75, 1.06], [6.95, 3.36, 10.33], [12.39, 14.47, 13.09], [9.23, 6.43, 11.24], [11.1, 12.5, 9.99], [5.43, 8.75, 11.47], [3.99, 2.44, 14.73], [1.59, 10.94, 5.7], [3.68, 14.17, 6.1], [8.67, 2.0, 6.74], [4.3, 4.81, 3.29], [14.51, 2.21, 5.3], [3.85, 6.49, 11.54], [6.29, 1.76, 8.08], [3.09, 1.95, 5.84]]}}, "density": {"method": "The volume that VASP's r²SCAN+rVV10 gave after the learned potential's quench.", "known_error": "It was about 4% under the measured density in 32 chalcogenide glasses and films.", "g_per_cm3": 5.35}, "thermal_conductivity": {"method": "Calculated by the harmonic theory of Allen and Feldman, in r²SCAN+rVV10 without spin, by our plane-wave PAW DFT code. That relaxed the cell's atoms again at its volume, to 0.003 eV/Å, and found its force constants by perturbation theory, at 300 eV and Γ. They were interpolated to 4×4×4 wavevectors. The long-ranged forces of the Born charges are left out in this cell, where the filled and empty levels at that k-point, which may be a defect's, lie within 0.5 eV, and the levels there are smeared by 0.05 eV. A mode's diffusivity sums its couplings to the others by the heat flux, and we gave that sum's delta function a Gaussian's standard deviation of 0.29 meV, which is four spacings of the lower half of the modes. The modes have Bose–Einstein statistics, and the structure is frozen at every temperature. Anharmonicity, the long free paths of sound waves, any electrons' heat and a film's interfaces are left out.", "known_error": "It usually reads low, and it failed its check on changes. For about 35 chalcogenide glasses and films at room temperature, it gave a median of about 0.75 of the measured value, and 0.6 to 1.15 for eight in ten. Most bulk selenides read about 0.7, as did Ge₂Sb₂Te₅, the best-measured film, while one laboratory's films and two Te-rich glasses mostly read high. It followed the changes among bulk Ge–Ga–Se glasses, but among like tellurides it did worse than assuming none. Other temperatures are unchecked, and many such glasses soften or crystallise below 600 K.", "at_300_k_w_per_m_k": 0.131, "along_x_y_and_z_at_300_k_w_per_m_k": [0.144, 0.139, 0.108], "by_temperature_w_per_m_k": {"100 K": 0.123, "150 K": 0.128, "200 K": 0.129, "250 K": 0.13, "300 K": 0.131, "400 K": 0.131, "500 K": 0.131, "600 K": 0.131}}, "run_times": ["r²SCAN+rVV10 relaxation, perturbation theory and Allen–Feldman sums in our DFT code (100 atoms): 2,894 s on 16 vCPUs (AMD EPYC)."]}